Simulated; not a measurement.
{"formula": "Mg4VRh5", "space_group": "P4/mmm", "property": "electric field gradients and quadrupole couplings", "method": {"name": "r²SCAN", "program": "dft", "known_error": "In our tests on 74 crystals, none a known magnet or with a U, 83 quadrupole couplings lay typically 10% from the measured ones, but small ones can be far off, and in four salts with nearly degenerate d orbitals Fe's Mössbauer splittings were mostly 1.6 to 3 times too large."}, "notes": ["The gradients are for atoms at rest. Vzz is the tensor's principal value of largest size. A coupling is the size of eQVzz/h, for the isotope's tabulated quadrupole moment Q (Stone, IAEA, INDC(NDS)-0833, 2021). A site's number counts its element's sites in the structure's order.", "The gradients are those of the magnetic state, whose order, uneven filling of the orbitals or slight distortion can give a site a gradient or an asymmetry that the structure's symmetry forbids. Where it makes a site's atoms differ, the largest is given. An NQR line leaves out the hyperfine field of that order, which would split it.", "The remaining notes are on the crystal's structure and ground state.", "r²SCAN can give a metal moments that are too large, or that the real one lacks, and can choose the wrong order."], "caution": "Some of these results are doubtful; see the notes after them.", "values": {"sites": {"Mg1": {"Vzz_1e21_V_per_m2": 0.05, "asymmetry": 0.0, "isotope": "25Mg", "quadrupole_coupling_size_MHz": 0.227, "highest_NQR_line_MHz": 0.068}, "Mg2": {"Vzz_1e21_V_per_m2": -0.01}, "V": {"Vzz_1e21_V_per_m2": 0.88, "asymmetry": 0.0, "Vzz_axis": "along c", "isotope": "51V", "quadrupole_coupling_size_MHz": 1.11, "highest_NQR_line_MHz": 0.237}, "Rh1": {"Vzz_1e21_V_per_m2": 0.89, "asymmetry": 0.0}, "Rh2": {"Vzz_1e21_V_per_m2": -6.09, "asymmetry": 0.0}, "Rh3": {"Vzz_1e21_V_per_m2": 2.07, "asymmetry": 0.0}}}, "structure": {"cell": {"a": 3.06, "c": 15.469}, "sites": [["Mg", "2g", 0, 0, 0.2016], ["Mg", "2g", 0, 0, 0.3999], ["V", "1a", 0, 0, 0], ["Rh", "1d", 0.5, 0.5, 0.5], ["Rh", "2h", 0.5, 0.5, 0.0911], ["Rh", "2h", 0.5, 0.5, 0.2987]], "relaxed_in": "r²SCAN", "starting_structure": "a calculated one from the Alexandria database"}, "ground_state": {"method": "r²SCAN", "program": "dft", "energy_above_hull_meV_per_atom": 43, "magnetic_order": "ferromagnetic", "kind_of_order_is_decided_in_this_method": false}, "notes_on_the_results": {"notes": ["By Löwdin's projections, V's d orbitals hold 3.76 electrons, and dxy + dx²−y² − (dxz + dyz)/2 − dz² is +0.04, with z along the axis of Vzz. These counts move charge from anions to cations, so they compare only between sites with like neighbours, and to about 0.03 electron. A positive imbalance makes Vzz more positive, but uneven p orbitals, which aren't counted, often outweigh it.", "At Mg1, Mg2, Rh1, Rh2 and Rh3, a coarser mesh of k-points may change the gradient by up to a quarter, or by 0.04 × 10²¹ V/m² where it is small.", "At Mg2 the asymmetry comes out as 0.00, and 25Mg's coupling and highest NQR line as 0.049 and 0.015 MHz. Only Vzz is given as a value, and it shows only that the gradient is near zero, since in a metal so small a one may be mostly the k-mesh's noise.", "The remaining notes are on the crystal's structure and ground state.", "The magnetic order is undecided, since the lowest states are too close to rank with confidence."]}, "run_times": {"this_property": ["r²SCAN single point with electric field gradients, 2 runs (10 atoms, spin-polarised): 46 s (2,888 k-points) and 50 s (1,350 k-points) on 16 vCPUs (AMD EPYC).", "r²SCAN single point (10 atoms, 576 k-points, spin-polarised): 88 s on 4 vCPUs (AMD EPYC).", "Together these used 31 vCPU-minutes."]}}